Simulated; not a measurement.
{"material": "amorphous SiO₂/largely crystalline HfO₂ with an oxide layer of Ta, at 10.9×10¹⁴ cations/cm²", "family": "thinner and thicker dipole layers between amorphous silica and largely crystalline hafnia", "design": {"dopant": "Ta", "codopant": null, "share": 50, "cations": 12}, "added_cations_1e14_per_cm2": {"Ta": 10.88}, "method": "Learned potentials made this structure. NEP89 quenched the two films, and PET-MAD relaxed them, and then, with every mass set to 25 u, melted the middle of the stack at 5000 K, held it at 3200 K for 4.5 ps, cooled it to 1400 K in 9 ps and then to 100 K, and relaxed it. r²SCAN at 500 eV (PAW, Γ point, dipole correction) then relaxed it for up to 12 steps, towards 0.12 eV/Å. Atoms tagged 0 stayed where the potentials put them, and those tagged 2 moved as one body. The undoped stacks' and crystalline oxides' values were calculated beforehand in the DFT code, with the same PAW files. A threshold shift is the vacuum step of a blank, which is the same stack with a layer of HfO₂, less this stack's. The blank's layer has as many cations as this one. What HSE06 adds to the blank is taken from a blank with eight. No cell was tested for whether bonds still join the silica to the hafnia.", "check_against_measurements": "At this dose the method failed its check. With La, Al and Y, mean shifts from the blank were 0.37 V off, where predicting no shift gives 0.29, though the three came out in the measured order. From the stack with no layer, which wasn't the check's zero, they were 0.20 V off. The measured values were interpolated or scaled from other doses, and the other elements and quantities are unchecked at this one. Measured with Ta alone, in other stacks: about +0.1 V from a cap of unknown dose (Sato et al., VLSI Symposium 2008).", "limits": "There is no silicon channel, gate metal or fixed charge, and the layer was put at the interface by hand. The potentials have no explicit long-range electrostatics. PET-MAD's energies favour large dipoles more than r²SCAN's do, so it probably exaggerates differences between layers. The slab's free faces can set its gap. The melt's height is fixed by an assumed volume for each oxide, which the added thickness mostly repeats.", "note": "This is one small glass. Its step scatters from glass to glass by 0.6 to 1.2 V, depending on the layer, so only the mean of many is a prediction. A state's shares are as the DFT code divides it among the atoms, and another division would give other shares.", "zero_of_the_shifts": "The blank only adds HfO₂ to HfO₂, which should shift nothing, yet its vacuum step lies 0.41 ± 0.05 V from that of the stack with no layer, for an unknown cause. So the zero of these shifts is unsure by about that much, and those from the blank were mostly more negative than the measured ones. This layer's mean shift is negative from the blank and positive from the stack with no layer, so the calculation doesn't show which way it moves a threshold.", "threshold_shift_of_all_cells_V": {"mean": -0.365, "standard_error": 0.061, "cells": 128, "mean_from_the_stack_with_no_layer": 0.045}, "r2SCAN": {"vacuum_step_hafnia_less_silica_eV": -0.781, "slab_gap_eV": 3.402, "highest_filled_state_shares": {"Si": 0.0, "O": 0.96, "Hf": 0.04, "Ta": 0.0}, "lowest_empty_state_shares": {"Si": 0.01, "O": 0.34, "Hf": 0.03, "Ta": 0.63}, "threshold_shift_V": -1.132, "largest_force_left_eV_per_angstrom": 0.268, "dopants": {"Ta": {"effective_coordination_number": 4.92, "oxygen_bond_angstrom": 1.93, "share_of_its_oxygens_on_Si": 0.17, "share_of_its_oxygens_on_Hf": 0.58}}, "Si_O_Si_bridges": 44, "oxygens_on_one_Si": 8, "O_O_bonds": 0}, "structure_from_the_learned_potentials": {"cell_angstrom": [10.5, 10.5, 31.0], "elements": "Si O Si O O O O O O Si O O O O Si Si O Si O Si O O O O Si O Si Si O O Si O O Si Si Si O O O Si O Si O O O Si Si Si Si O O O O O O O O O O O Si Si O O Si O O Si O O O O O O O Hf Hf O O Hf O O O Hf O O Hf O Hf O O Hf O Hf O O Hf Hf O O Hf O O Hf O O O O Hf Hf Hf O O O O O Hf O Hf O O O O O O O O Hf Hf O O O Hf Hf Hf O O O O O O Hf Hf O O O O Ta O O O Ta Ta O Ta O O Ta Ta O O O O O O O O O O O Ta O O O Ta O Ta O Ta Ta O O O O O Ta", "tags": "000101000011010100011110011110011111011001010010000110010001110111100011112121111121212121212111112212112121222211122122222112111221221212221222111111111111111111111111111111111111111111", "positions_angstrom": [[9.522, 5.212, 6.279], [1.116, 10.161, 7.489], [8.882, 2.516, 6.272], [1.16, 9.963, 11.365], [2.77, 6.05, 5.446], [7.968, 3.585, 12.497], [8.828, 3.955, 5.495], [6.67, 3.954, 8.845], [2.35, 8.626, 5.564], [1.227, 9.735, 5.9], [0.895, 7.856, 12.898], [9.333, 5.726, 12.362], [7.623, 1.512, 6.005], [4.814, 8.228, 9.986], [9.323, 7.994, 6.218], [3.359, 4.429, 9.06], [2.025, 3.406, 5.184], [4.542, 7.228, 8.729], [2.175, 1.933, 7.235], [2.473, 0.388, 11.112], [8.536, 1.355, 10.347], [0.192, 1.365, 8.979], [2.268, 1.879, 11.685], [5.944, 7.46, 7.911], [6.15, 8.318, 6.531], [3.75, 10.03, 11.671], [5.645, 6.998, 13.192], [9.594, 8.04, 9.291], [2.739, 0.568, 9.506], [8.635, 5.38, 7.646], [1.447, 2.0, 5.777], [7.02, 9.832, 10.774], [6.076, 1.938, 10.717], [7.721, 8.459, 11.266], [9.221, 4.219, 11.664], [1.791, 3.443, 11.602], [1.71, 0.561, 5.057], [4.264, 3.126, 9.316], [6.689, 7.706, 12.22], [3.375, 7.465, 6.015], [9.518, 6.581, 5.436], [7.219, 0.885, 11.186], [7.717, 8.217, 6.111], [4.23, 5.764, 9.368], [3.365, 7.484, 7.64], [2.111, 4.739, 6.16], [1.093, 8.322, 11.346], [8.258, 4.146, 8.622], [6.875, 0.624, 7.171], [3.033, 4.495, 7.456], [9.944, 7.774, 7.725], [7.285, 0.804, 12.798], [0.182, 3.532, 11.835], [5.924, 9.937, 6.623], [8.842, 2.826, 7.87], [9.735, 9.601, 9.63], [4.935, 7.755, 5.559], [0.576, 4.932, 6.658], [10.242, 9.147, 5.53], [0.188, 7.444, 10.316], [9.264, 0.542, 9.131], [5.78, 2.65, 9.281], [5.98, 1.523, 8.163], [8.146, 7.614, 9.929], [3.918, 8.439, 11.311], [8.924, 4.364, 10.081], [8.982, 8.579, 12.319], [1.67, 0.915, 8.387], [10.326, 1.927, 5.9], [8.086, 10.448, 8.016], [2.166, 4.184, 10.173], [2.522, 7.835, 10.816], [10.231, 0.94, 20.085], [3.264, 0.205, 20.383], [1.523, 4.657, 25.939], [7.323, 1.389, 18.015], [8.528, 6.102, 24.409], [3.808, 5.835, 19.267], [6.846, 10.226, 19.533], [5.103, 7.457, 18.967], [6.002, 4.623, 19.977], [8.993, 6.393, 22.038], [6.771, 2.266, 23.933], [8.277, 8.686, 18.992], [1.516, 2.213, 25.876], [8.474, 0.85, 22.265], [3.272, 3.509, 25.515], [5.654, 7.458, 14.787], [6.773, 3.516, 25.519], [1.528, 6.158, 22.331], [5.026, 9.907, 25.935], [3.03, 2.141, 20.701], [10.27, 7.509, 23.918], [9.949, 2.779, 19.125], [10.151, 3.277, 21.168], [1.54, 2.674, 19.391], [7.948, 5.513, 20.567], [2.345, 2.593, 17.478], [6.776, 10.236, 24.122], [8.529, 9.914, 25.933], [6.698, 0.751, 21.229], [3.276, 4.98, 24.124], [8.886, 10.301, 17.786], [3.399, 9.458, 21.835], [10.273, 10.235, 24.112], [3.118, 8.858, 15.4], [3.271, 2.259, 23.928], [0.671, 1.32, 17.173], [5.026, 0.85, 24.413], [10.276, 8.763, 25.502], [1.524, 0.847, 24.401], [10.265, 2.263, 23.922], [1.603, 1.269, 22.21], [6.91, 8.181, 17.422], [7.904, 2.101, 19.754], [8.524, 2.221, 25.885], [5.026, 6.098, 24.412], [9.13, 4.066, 14.774], [3.278, 8.761, 25.506], [6.786, 7.514, 23.927], [3.28, 7.507, 23.923], [3.278, 10.232, 24.115], [5.02, 4.659, 25.944], [1.68, 3.193, 15.362], [0.91, 6.668, 20.079], [1.526, 7.466, 25.871], [7.596, 4.092, 21.834], [3.229, 5.958, 21.251], [5.693, 3.949, 21.967], [8.536, 7.47, 25.884], [6.775, 4.986, 24.13], [9.257, 4.799, 19.247], [8.524, 0.854, 24.407], [1.525, 6.093, 24.405], [0.251, 6.026, 18.357], [5.019, 2.216, 25.889], [4.99, 5.846, 22.279], [5.031, 7.467, 25.882], [8.525, 4.664, 25.94], [10.275, 4.98, 24.119], [4.025, 7.904, 20.747], [6.781, 8.764, 25.511], [10.272, 3.51, 25.511], [1.527, 9.907, 25.926], [3.614, 4.089, 16.75], [9.378, 7.308, 17.984], [0.491, 4.03, 17.481], [10.251, 1.59, 21.793], [6.244, 3.084, 17.664], [8.383, 10.018, 15.216], [3.472, 3.988, 21.405], [5.012, 4.279, 18.284], [9.659, 7.147, 13.475], [4.376, 8.912, 17.824], [6.9, 6.908, 16.059], [6.097, 5.459, 13.18], [5.267, 2.153, 21.181], [4.353, 10.028, 16.299], [10.195, 3.048, 15.803], [7.059, 5.04, 15.696], [3.903, 2.78, 18.897], [2.54, 4.123, 12.889], [5.203, 10.185, 14.489], [7.079, 2.279, 15.012], [4.248, 7.526, 12.611], [5.19, 10.355, 22.273], [10.071, 1.403, 14.882], [0.323, 6.497, 14.877], [3.07, 6.061, 14.864], [6.96, 7.268, 19.875], [10.035, 0.007, 16.242], [8.338, 7.276, 14.868], [1.775, 6.863, 17.256], [0.537, 9.041, 15.839], [6.898, 0.469, 14.625], [8.898, 2.461, 17.225], [0.138, 7.531, 21.709], [6.159, 0.346, 16.652], [3.234, 4.218, 14.682], [1.846, 7.449, 15.544], [4.95, 3.577, 14.362], [1.418, 8.88, 22.039], [3.359, 1.007, 16.702], [5.611, 6.028, 17.494], [9.498, 8.566, 20.57], [6.97, 3.99, 14.142]]}, "structure_after_r2SCAN": {"cell_angstrom": [10.5, 10.5, 31.0], "elements": "Si O Si O O O O O O Si O O O O Si Si O Si O Si O O O O Si O Si Si O O Si O O Si Si Si O O O Si O Si O O O Si Si Si Si O O O O O O O O O O O Si Si O O Si O O Si O O O O O O O Hf Hf O O Hf O O O Hf O O Hf O Hf O O Hf O Hf O O Hf Hf O O Hf O O Hf O O O O Hf Hf Hf O O O O O Hf O Hf O O O O O O O O Hf Hf O O O Hf Hf Hf O O O O O O Hf Hf O O O O Ta O O O Ta Ta O Ta O O Ta Ta O O O O O O O O O O O Ta O O O Ta O Ta O Ta Ta O O O O O Ta", "tags": "000101000011010100011110011110011111011001010010000110010001110111100011112121111121212121212111112212112121222211122122222112111221221212221222111111111111111111111111111111111111111111", "positions_angstrom": [[9.522, 5.212, 6.279], [1.116, 10.161, 7.489], [8.882, 2.516, 6.272], [1.221, 9.988, 11.397], [2.77, 6.05, 5.446], [7.937, 3.578, 12.376], [8.828, 3.955, 5.495], [6.67, 3.954, 8.845], [2.35, 8.626, 5.564], [1.227, 9.735, 5.9], [0.98, 7.866, 12.964], [9.333, 5.728, 12.264], [7.623, 1.512, 6.005], [4.812, 8.263, 9.951], [9.323, 7.994, 6.218], [3.352, 4.44, 9.048], [2.025, 3.406, 5.184], [4.542, 7.228, 8.729], [2.175, 1.933, 7.235], [2.514, 0.425, 11.1], [8.529, 1.37, 10.294], [0.201, 1.386, 8.968], [2.277, 1.919, 11.636], [5.944, 7.46, 7.911], [6.15, 8.318, 6.531], [3.82, 10.107, 11.633], [5.824, 7.079, 13.248], [9.674, 8.057, 9.295], [2.75, 0.56, 9.487], [8.635, 5.38, 7.646], [1.447, 2.0, 5.777], [7.056, 9.808, 10.75], [6.052, 1.916, 10.688], [7.86, 8.494, 11.255], [9.222, 4.217, 11.618], [1.771, 3.467, 11.53], [1.71, 0.561, 5.057], [4.257, 3.141, 9.312], [6.973, 7.711, 12.325], [3.375, 7.465, 6.015], [9.518, 6.581, 5.436], [7.218, 0.882, 11.122], [7.717, 8.217, 6.111], [4.228, 5.771, 9.372], [3.365, 7.484, 7.64], [2.111, 4.739, 6.16], [1.154, 8.355, 11.402], [8.258, 4.146, 8.622], [6.875, 0.624, 7.171], [3.033, 4.495, 7.456], [9.944, 7.774, 7.725], [7.31, 0.835, 12.717], [0.168, 3.508, 11.807], [5.924, 9.937, 6.623], [8.842, 2.826, 7.87], [9.783, 9.627, 9.605], [4.935, 7.755, 5.559], [0.576, 4.932, 6.658], [10.242, 9.147, 5.53], [0.313, 7.494, 10.294], [9.277, 0.552, 9.103], [5.768, 2.657, 9.27], [5.98, 1.523, 8.163], [8.237, 7.612, 9.928], [4.006, 8.508, 11.326], [8.971, 4.372, 10.037], [9.208, 8.671, 12.186], [1.67, 0.915, 8.387], [10.326, 1.927, 5.9], [8.086, 10.448, 8.016], [2.112, 4.189, 10.092], [2.604, 7.839, 10.965], [10.266, 0.895, 19.772], [3.333, 0.211, 20.065], [1.569, 4.645, 25.611], [7.306, 1.433, 17.742], [8.574, 6.09, 24.081], [3.825, 5.835, 19.04], [6.789, 10.171, 19.33], [5.065, 7.503, 18.733], [6.021, 4.577, 19.752], [8.992, 6.374, 21.769], [6.817, 2.254, 23.605], [8.145, 8.721, 18.79], [1.562, 2.201, 25.548], [8.522, 0.801, 21.965], [3.318, 3.497, 25.187], [5.867, 7.485, 14.832], [6.819, 3.504, 25.192], [1.548, 6.161, 21.941], [5.072, 9.895, 25.608], [3.085, 2.141, 20.44], [10.316, 7.497, 23.59], [9.98, 2.748, 18.861], [10.167, 3.209, 20.889], [1.566, 2.655, 19.131], [7.929, 5.487, 20.3], [2.371, 2.597, 17.242], [6.822, 10.224, 23.794], [8.575, 9.902, 25.606], [6.721, 0.727, 20.994], [3.322, 4.968, 23.796], [8.875, 10.252, 17.58], [3.372, 9.493, 21.536], [10.318, 10.223, 23.784], [3.019, 8.911, 15.137], [3.317, 2.247, 23.6], [0.66, 1.342, 16.925], [5.072, 0.838, 24.086], [10.322, 8.75, 25.174], [1.57, 0.835, 24.073], [10.311, 2.251, 23.594], [1.668, 1.198, 21.891], [6.647, 8.318, 17.337], [7.903, 2.022, 19.494], [8.57, 2.209, 25.557], [5.072, 6.086, 24.084], [9.124, 4.027, 14.582], [3.323, 8.749, 25.178], [6.832, 7.502, 23.599], [3.325, 7.495, 23.595], [3.324, 10.22, 23.787], [5.066, 4.647, 25.616], [1.713, 3.187, 15.142], [0.61, 6.634, 19.652], [1.571, 7.454, 25.543], [7.651, 4.037, 21.547], [3.335, 5.937, 21.028], [5.759, 3.887, 21.763], [8.582, 7.458, 25.556], [6.821, 4.974, 23.802], [9.174, 4.729, 18.942], [8.57, 0.842, 24.079], [1.571, 6.081, 24.077], [0.035, 5.999, 17.92], [5.065, 2.204, 25.561], [5.102, 5.819, 21.986], [5.077, 7.454, 25.554], [8.571, 4.652, 25.612], [10.321, 4.968, 23.792], [4.034, 7.91, 20.518], [6.827, 8.752, 25.184], [10.317, 3.498, 25.183], [1.573, 9.895, 25.598], [3.615, 4.133, 16.555], [8.9, 7.087, 17.472], [0.476, 4.028, 17.236], [10.297, 1.512, 21.488], [6.268, 3.118, 17.428], [8.318, 10.046, 15.081], [3.54, 3.966, 21.165], [5.032, 4.29, 18.094], [9.662, 7.15, 13.389], [4.17, 8.883, 17.61], [7.152, 6.931, 16.148], [6.119, 5.506, 13.123], [5.315, 2.133, 20.909], [4.286, 9.996, 16.099], [10.242, 2.994, 15.544], [7.16, 5.094, 15.568], [3.926, 2.768, 18.646], [2.542, 4.211, 12.747], [5.159, 10.176, 14.3], [7.01, 2.298, 14.915], [4.487, 7.691, 12.619], [5.176, 10.364, 22.0], [10.061, 1.364, 14.629], [0.305, 6.346, 14.719], [3.121, 6.118, 14.69], [6.929, 7.239, 19.67], [9.998, -0.001, 16.032], [8.423, 7.361, 14.754], [1.63, 6.902, 16.988], [0.42, 8.994, 15.596], [6.823, 0.488, 14.505], [8.914, 2.403, 16.963], [0.112, 7.494, 21.366], [6.073, 0.332, 16.5], [3.271, 4.266, 14.522], [1.812, 7.452, 15.253], [4.956, 3.588, 14.193], [1.393, 8.856, 21.667], [3.327, 1.006, 16.463], [5.73, 6.015, 17.365], [9.434, 8.563, 20.271], [6.987, 4.024, 14.045]]}, "run_times": ["melt and quench of 2 cells with the learned potential PET-MAD, 64 runs (186 atoms): 2,757 to 5,511 s each on 4 vCPUs (AMD EPYC, Intel Xeon).", "r²SCAN relaxation, 128 runs (186 atoms): 140 to 1,916 s each on 16 vCPUs (AMD EPYC, Intel Xeon).", "HSE06 single point, 4 runs (186 atoms): 699 to 1,373 s each on 16 vCPUs (AMD EPYC, Intel Xeon)."]}